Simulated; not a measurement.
{"formula": "InN", "space_group": "P6_3mc", "property": "a dopant's or impurity's charge states, levels and formation energy", "of": {"defect": "Hf on In's site"}, "series": ["Guests on In's site in InN (P6_3mc)", "Hf on In's site in different crystals"], "results": {"r²SCAN": {"method": {"name": "r²SCAN supercell at one k-point, searched from several starting structures in PBEsol, corrected for its size, and set against HSE06's band edges, with the energies of the states that are stable or nearly so from a larger supercell of 140 atoms at four k-points", "program": "VASP 6.6.1 for the supercells and the alignment of the band edges, and our DFT code for the host's permittivities, gap in HSE06 and competing phases, with our own scripts for the search, the relaxations and the size correction", "known_error": "As it's run here, against 33 measured levels of 4d and 5d metals on a site (21 in Si or Ge), this method was 0.18 eV off on average, or 14% of the gap (35% at worst), and mostly too high, where guessing mid-gap is 26% off. Any that it didn't find in the gap (5) count as at its edge. That passed our mark. As it's run here, 16 levels of single donors were 0.12 eV from measured ones on average, or 39% of their mean depth. It gave no value for 4 more, which may be the harder ones. For impurities of all sorts it missed our pass mark in Ge, since it lacked over a fifth of the levels and it often mistook the change from one guest to another: 29 levels were 24% of the gap off on average, and mostly too high. The tests of the method as it's run here weren't blind: the calculation, and our rules for which values count, were refined after results on those cases had been seen, though nothing was fitted to them. With earlier builds and no larger supercell, a blind test missed our pass mark on 20 donors, whose depths were 0.15 eV from measured ones on average (75% of the mean depth). Formation energies were checked only for 8 interstitial 3d metals in Si, and were 0.43 eV (16%) from measured ones on average, and mostly too low.", "formation_energies": "They are VASP's, all raised by 0.13 eV, which is our DFT code's difference from it on single points at a charge of +1, each with its own elements. That is because VASP's PAW files here are lighter."}, "values": {"host_band_gap_in_HSE06_eV": 0.68, "stable_charges": [1, 0], "further_charges_may_be_stable": true, "transition_levels": [{"charges": "+1/0", "rests_on": "a hydrogen-like model with r²SCAN's band mass", "above_valence_band_eV": 0.67, "below_conduction_band_eV": 0.01, "kind": "shallow donor"}], "formation_energy_with_fermi_level_at_valence_band_top_eV": {"+1": -1.31, "0": -0.64}, "formation_energy_with_fermi_level_in_mid_gap_eV": -0.97, "growth_for_these_energies": {"chemical_potentials_from_elements_at_0_K_eV": {"Hf": -4.1, "In": 0.0}, "in_equilibrium_with": ["elemental In", "solid Hf₃N₄ from the Materials Project"]}}, "bader_charges": {"method": "Bader's partition of r²SCAN's density in our DFT code, on VASP's structures and spins, in units of e. They are usually much smaller than formal charges.", "by_the_cell's_charge": {"+1": {"guest": 2.35, "atom_that_it_replaces": 1.55, "nearest_neighbours": [{"element": "N", "count": 4, "mean_charge": -1.64, "in_the_perfect_crystal": -1.55}]}}}, "second_code": {"method": "Our DFT code repeated the stable states in r²SCAN as single points on VASP's structures and spins, with its own PAW files and its own energies of the elements. It then searched each for a lower electronic state, with the spin free and the atoms held. The structures, the band edges, any change in a larger supercell and any hydrogen-like estimate are taken from the first calculation, so those aren't checked.", "formation_energy_from_the_elements_in_mid_gap": {"VASP_eV": -5.2, "dft_eV": -5.07, "difference_as_percent": 2.5}, "search_by_charge": {"+1": "It found no state more than 0.05 eV lower."}}}, "HSE06": {"method": {"name": "HSE06 supercell at one k-point, with the atoms relaxed from where r²SCAN left them after a search in PBEsol, and corrected for its size, with r²SCAN's changes of energy in a larger supercell of 140 atoms at four k-points", "program": "Our DFT code, after the semilocal runs in VASP 6.6.1, with our own scripts for the search, the relaxations and the size correction", "known_error": "As it's run here, against 33 measured levels of 4d and 5d metals on a site (21 in Si or Ge), this method was 0.12 eV off on average, or 10% of the gap (32% at worst), and mostly too high, where guessing mid-gap is 26% off. Any that it didn't find in the gap (6) count as at its edge. That passed our mark. As it's run here, 19 levels of single donors were 0.10 eV from measured ones on average, or 32% of their mean depth. It gave no value for 1 more, which may be the harder ones. For impurities of all sorts it missed our pass mark in Ge, since it lacked over a fifth of the levels and it often mistook the change from one guest to another: 30 levels were 24% of the gap off on average, and mostly too high. The tests of the method as it's run here weren't blind: the calculation, and our rules for which values count, were refined after results on those cases had been seen, though nothing was fitted to them. With an earlier build of VASP, no larger supercell and the atoms held, a blind test missed our pass mark on 20 donors, whose depths were 0.13 eV from measured ones on average (59% of the mean depth)."}, "values": {"host_band_gap_eV": 0.68, "stable_charges": [1, 0], "further_charges_may_be_stable": true, "transition_levels": [{"charges": "+1/0", "rests_on": "a hydrogen-like model with r²SCAN's band mass", "above_valence_band_eV": 0.68, "below_conduction_band_eV": 0.0, "kind": "shallow donor"}]}}, "DD-RSH-CAM": {"method": {"name": "DD-RSH-CAM supercell at one k-point, with the atoms relaxed from where r²SCAN left them after a search in PBEsol, and corrected for its size, with r²SCAN's changes of energy in a larger supercell of 140 atoms at four k-points", "program": "Our DFT code, after the semilocal runs in VASP 6.6.1, with our own scripts for the search, the relaxations and the size correction", "known_error": "As it's run here, against 31 measured levels of 4d and 5d metals on a site (21 in Si or Ge), this method was 0.17 eV off on average, or 13% of the gap (32% at worst), and mostly too high, where guessing mid-gap is 25% off. Any that it didn't find in the gap (6) count as at its edge. That passed our mark. It gave no value for 2 more. As it's run here, 20 levels of single donors were 0.15 eV from measured ones on average, or 50% of their mean depth, and mostly too deep. For impurities of all sorts it missed our pass mark in Ge, since it lacked over a fifth of the levels and it often mistook the change from one guest to another: 30 levels were 23% of the gap off on average, and mostly too high. The tests of the method as it's run here weren't blind: the calculation, and our rules for which values count, were refined after results on those cases had been seen, though nothing was fitted to them. With an earlier build of VASP, no larger supercell and the atoms held, a blind test missed our pass mark on 17 donors, whose depths were 0.19 eV from measured ones on average (79% of the mean depth)."}, "values": {"host_band_gap_eV": 0.68, "stable_charges": [1, 0], "further_charges_may_be_stable": true, "transition_levels": [{"charges": "+1/0", "rests_on": "a hydrogen-like model with r²SCAN's band mass", "above_valence_band_eV": 0.68, "below_conduction_band_eV": 0.0, "kind": "shallow donor"}]}}}, "agreement": "The functionals r²SCAN, HSE06 and DD-RSH-CAM agree that this defect can turn positive (a donor level), and that it is stable at a charge of +1 and 0. A level counts here however deep it is, and needn't dope the crystal. Further charges may be stable in each. The one level that can be compared is (+1/0): r²SCAN, HSE06 and DD-RSH-CAM make it shallow by the same hydrogen-like model, and differ by 1% of the gap. These results aren't independent: the hybrids start from r²SCAN's structures and spins, or from each other's, and try no other charge, and r²SCAN takes HSE06's band edges.", "formation_energy_from_the_elements_in_mid_gap": {"about": "The guest comes from its element at 0 K, and any atom that it replaces returns to its own, so no compound limits their chemical potentials. The Fermi level is in the middle of HSE06's gap, and each method has its own lowest charge there. The elements have r²SCAN's structures and magnetic orders in each method, but for weak moments and moves worth under 0.05 eV, and any change that r²SCAN found in a larger supercell is added in each. Unless it's noted otherwise, the r²SCAN and rev-vdW-DF2 values are VASP's, shifted by our DFT code's difference from it on single points in r²SCAN. The HSE06 value comes from the same code and supercells as its levels, with no dispersion forces. The rev-vdW-DF2 value comes from single points in VASP on r²SCAN's structures and spins, at each charge within 0.5 eV of the lowest in r²SCAN. HSE06's and rev-vdW-DF2's formation energies haven't been checked against measurements. HSE06's value rests on elemental Hf, and a hybrid is poorly suited to a metal with partly filled d bands.", "r²SCAN": {"program": "VASP, shifted towards our DFT code", "charge": 1, "energy_eV": -5.07}, "HSE06": {"program": "our DFT code", "charge": 1, "energy_eV": -5.11, "by_charge_with_fermi_level_at_valence_band_top_eV": {"+1": -5.45}}, "rev-vdW-DF2": {"program": "VASP, shifted towards our DFT code", "charge": 1, "energy_eV": -4.87}, "agreement": {"on_the_sign": "they agree", "spread_eV": 0.24, "spread_as_percent_of_the_mean_size": 5}}, "explaining_quantities": {"about": "These are for the first supercell, and the charges that came out stable, except those whose energy is only an estimate. Each functional relaxes from the last one's structure, and stops once it's predicted to gain under 8 meV more (16 in r²SCAN, after its first step), so distances may be a few hundredths of an Å off its own minimum, or still the last one's. One k-point can split bonds that should be equal, by as much as 6% for a soft centre in a narrow gap, and so a splitting of that size doesn't show a real distortion. A guest's move off its site may be false too. Orbitals are Kohn–Sham ones at the supercell's one k-point, which misses the band edges, and count from that functional's own valence-band top with no correction for the cell's charge, so they aren't transition levels. The nearest atoms needn't all be bonded.", "host_band_edges_on_r²SCAN's_structure_with_the_mean_potentials_aligned": {"r²SCAN": {"valence_band_top_eV": 0.0, "conduction_band_bottom_eV": 0.08}, "HSE06": {"valence_band_top_eV": -0.49, "conduction_band_bottom_eV": 0.19}}, "host_static_permittivity_in_HSE06_principal_values": [12.0, 12.0, 13.5], "r²SCAN": {"moments_and_shares": "within VASP's atomic spheres", "nearest_atoms_of_the_replaced_atom_Å": {"N": [2.16, 2.16, 2.16, 2.17]}, "by_charge": {"+1": {"nearest_atoms_Å": {"N": [2.07, 2.07, 2.07, 2.07]}, "guest_off_its_site_Å": 0.02, "largest_move_of_a_host_atom_Å": 0.12, "the_cell's_moment_μB": 0, "highest_filled_orbital": {"eV": -0.19, "percent_on_the_guest": 0}, "lowest_empty_orbital": {"eV": 1.32, "percent_on_the_guest": 1}}}}, "HSE06": {"moments_and_shares": "Hirshfeld's and Voronoi's, in our DFT code", "nearest_atoms_of_the_replaced_atom_Å": {"N": [2.16, 2.16, 2.16, 2.17]}, "by_charge": {"+1": {"no_atom_moved_in_this_functional": true, "nearest_atoms_Å": {"N": [2.07, 2.07, 2.07, 2.07]}, "guest_off_its_site_Å": 0.02, "largest_move_of_a_host_atom_Å": 0.12, "the_cell's_moment_μB": 0, "highest_filled_orbital": {"eV": -0.24, "percent_on_the_guest": 0}, "lowest_empty_orbital": {"eV": 1.93, "percent_on_the_guest": 1}}}}, "DD-RSH-CAM": {"moments_and_shares": "Hirshfeld's and Voronoi's, in our DFT code", "nearest_atoms_of_the_replaced_atom_Å": {"N": [2.16, 2.16, 2.16, 2.17]}, "by_charge": {"+1": {"no_atom_moved_in_this_functional": true, "nearest_atoms_Å": {"N": [2.07, 2.07, 2.07, 2.07]}, "guest_off_its_site_Å": 0.02, "largest_move_of_a_host_atom_Å": 0.12, "the_cell's_moment_μB": 0, "highest_filled_orbital": {"eV": -0.26, "percent_on_the_guest": 0}, "lowest_empty_orbital": {"eV": 2.1, "percent_on_the_guest": 1}}}}}, "structure": {"host": {"relaxed_in": "r²SCAN", "relaxed_by": "our DFT code", "cell": {"a": 3.547, "c": 5.722}, "sites": [["In", "2b", "1/3", "2/3", 0], ["N", "2b", "1/3", "2/3", 0.3794]], "starting_structure": "a measured one from the Crystallography Open Database"}, "defect_in_r²SCAN": {"supercell_vectors_Å": [[10.642, 0.0, 0.0], [5.321, 9.217, 0.0], [0.0, 0.0, 11.444]], "the_16_nearest_atoms_from_the_guest_by_charge_Å": {"+1": [["N", 0.0, 0.0, 2.07], ["N", 0.02, 1.97, -0.65], ["N", -1.7, -0.99, -0.64], ["N", 1.71, -0.98, -0.64], ["In", 0.0, 2.05, -2.86], ["N", 0.0, -0.01, -3.52], ["In", 1.78, -1.03, -2.86], ["In", -1.78, -1.04, -2.86], ["In", 0.0, 2.06, 2.87], ["In", 1.78, -1.03, 2.87], ["In", -1.78, -1.03, 2.87], ["In", -3.55, 0.01, 0.02], ["In", -1.76, -3.09, 0.02], ["In", -1.78, 3.08, 0.02], ["In", 1.8, 3.08, 0.02], ["In", 1.79, -3.09, 0.02]]}}}, "notes": {"on all the methods": ["Charges from +1 to −1 were calculated, in a supercell of 72 atoms whose images lie 10.6 Å apart. There, at one mean-value k-point, away from Γ, VASP relaxed 14 defect structures with PBEsol, and then, with r²SCAN, the best at each charge that the defect held. A relaxation stops, often at its first step in the second functional, once it is predicted to gain under 4 meV more in the first or 8 meV in the second (16 after its first step), and that gain is counted. One that runs out of steps may have up to 50 meV left. The size correction (after Kumagai and Oba) uses a static permittivity of 12.0 to 13.5 by axis, from our DFT code's perturbation theory with HSE06. That permittivity may not be converged. Of the structures in PBEsol, 4 began from random distortions, at a charge of +1. Where PBEsol left other forms near the best there, the lowest few were relaxed in r²SCAN too. That stage found no clearly lower state that is counted.", "At a charge of +1, it has 4 N at 2.07 Å, where In had 4 N at 2.16 Å.", "With so narrow a gap in r²SCAN the bands are far from parabolic, so the band mass is rough, and so is a shallow level's depth.", "Only the nearest neighbours are listed, so longer bonds may be left out.", "Every value leaves out spin–orbit coupling. It is strong in the 5d shell of Hf, so any level or spin that involves that shell is less sure.", "The host was relaxed with its symmetry kept. On a coarser k-mesh that both codes took, VASP's gap with the supercell's PAW files differs from our DFT code's in HSE06 by −0.010 eV (−1.4%), and in DD-RSH-CAM by +0.002 eV (+0.3%).", "DD-RSH-CAM's share of exact exchange comes from the electronic permittivity in HSE06, since r²SCAN nearly closes the gap, and wasn't made self-consistent. Fitted to the screening in the random-phase approximation on r²SCAN's bands, its inverse range is 1.35 Å⁻¹.", "The search can still miss a lower structure. In 91 settled defects of a random sample, twelve further random starting structures at each charge that they held lowered the least energy at some Fermi level by over 0.1 eV in 11, in r²SCAN's first supercell. The median of those falls was 0.4 eV (17% of the gap), and the largest 1.9 eV. Counting unstable charges too, 27 of 424 states fell by over 0.1 eV. This record's values include no such further random structures.", "To scale any error here, 0.1 eV is 15% of this crystal's gap in HSE06. The tests and other runs of ours that the methods' notes cite mostly used earlier builds of the programs."], "on r²SCAN": ["Its formation energy is below zero at every Fermi level, so either the crystal takes up this defect in bulk, or a competing phase that would limit it isn't listed.", "Aligned by the mean electrostatic potential, HSE06's valence-band top lies 0.49 eV below r²SCAN's, and its conduction-band bottom 0.11 eV above r²SCAN's, whose gap is 0.08 eV with the supercell's settings. Unless it is said below, a deep level stays put while those edges move, so its depth changes by that edge's shift.", "With r²SCAN, VASP also relaxed the states that are stable or nearly so in a larger supercell, of 140 atoms whose images lie 13.6 Å apart, and corrected them likewise. That changed their energies by +0.02 eV at +1. In that cell they and the perfect crystal were last relaxed with four k-points in place of one, which by itself changed their energies by up to 0.01 eV. The results include those changes, while the structures are the first cell's. Any other charge takes the change of the nearest one that was repeated. Counting from the valence-band top, the first cell alone gave (+1/0) shallow, under 0.01 eV from the conduction-band bottom by a hydrogen-like model.", "The level (+1/0) is shallow: no deeper state of its electron was found by a search that began in PBEsol, and a hydrogen-like model with a calculated band mass of 0.062 free-electron masses binds it by under 0.01 eV.", "By these energies the crystal can't form from N₂ at 1000 K and 1 bar (−1.03 eV for N), so the growth that needs the least of that gas is taken, whether or not it is the best.", "Where Hf has a partly filled d or f shell, its levels are less sure, since r²SCAN misplaces such a shell. At a charge of −1 the extra electrons spread widely from each of the search's usual starting structures that settled in PBEsol, whose conduction band lies too low. So four distorted starting structures were relaxed again at a k-point where that band lies 1.12 eV higher. None gave a settled structure with those electrons localised in the gap. A DX centre isn't ruled out.", "The chemical potentials rest on energies at 0 K in r²SCAN, by our DFT code, of the elements, the host and any competing phases, each relaxed within its symmetry and searched for lower magnetic states in small cells. Those phases were picked from lists of known and predicted crystals by earlier calculations and learned potentials' estimates, so one may have been missed. Unmeasured cells that seem to be only the host with a little of the guest weren't counted."], "on HSE06": ["Our DFT code then relaxed the perfect cell and two of the defect's structures in HSE06, on the same lattice. The perfect cell's atoms hardly moved. The valence-band top and the gap of 0.68 eV are HSE06's by our DFT code for the crystal's own cell, whose atoms were relaxed likewise, but on a k-mesh and with its symmetry kept. That hardly changed the gap.", "At each structure's end our DFT code searched for a lower electronic state, with the net spin free. The atoms were held in that search, so it can miss a state that is lower only once they have moved. For the states that count it found none more than 0.03 eV lower.", "With r²SCAN, VASP also relaxed the states that are stable or nearly so in a larger supercell, of 140 atoms whose images lie 13.6 Å apart, and corrected them likewise. That changed their energies by +0.02 eV at +1. In that cell they and the perfect crystal were last relaxed with four k-points in place of one, which by itself changed their energies by up to 0.01 eV. HSE06 wasn't run in that cell, and its energies at those charges are given the same changes. Any other charge takes the change of the nearest one that was repeated.", "As the Fermi level rises through the gap, the defect's charge goes from +1 to 0. (+1/0) is shallow: no deeper state of its electron was found, and a hydrogen-like model with a calculated band mass of 0.062 free-electron masses binds it by under 0.01 eV. No negative state was found to be stable in the gap.", "Counting from the valence-band top, the study from r²SCAN's energies, in the same gap, has (+1/0) shallow, under 0.01 eV from the conduction-band bottom by a hydrogen-like model.", "In HSE06 some of the charge is in a band at a charge of 0, so that state is left out.", "The defect's own relaxation in HSE06 gained 0.00 eV at +1.", "Where Hf has a partly filled d or f shell, its levels are less sure, since its starting structures and spins come from semilocal functionals, and a hybrid too can misplace such a shell. At a charge of −1 the extra electrons spread widely from each of the search's usual starting structures that settled in PBEsol, whose conduction band lies too low. So four distorted starting structures were relaxed again at a k-point where that band lies 1.12 eV higher. None gave a settled structure with those electrons localised in the gap. A DX centre isn't ruled out.", "These further numbers aren't settled. A state at a charge of 0 isn't counted, since some of the charge is in a band. If it is counted, then by HSE06's own states, at +1 and 0, (+1/0) lies 1.03 eV inside the conduction band. The energy of so spread an electron depends on the cell. At its one k-point, the perfect crystal's lowest empty level lies 1.30 eV above the conduction-band bottom, and the electron gains up to 0.12 eV by exchange with itself.", "A shallow level's depth isn't the hybrid's own, since the model takes the mass and permittivity that the study in r²SCAN used."], "on DD-RSH-CAM": ["Our DFT code then relaxed the perfect cell and two of the defect's structures in DD-RSH-CAM, on the same lattice. The perfect cell's atoms hardly moved. The valence-band top and the gap of 0.68 eV are DD-RSH-CAM's by our DFT code for the crystal's own cell, whose atoms were relaxed likewise, but on a k-mesh and with its symmetry kept. That hardly changed the gap. DD-RSH-CAM's share of exact exchange falls from 100% at short range to 14% at long range, which is the inverse of the crystal's electronic permittivity, and is half way between at 0.4 Å.", "At each structure's end our DFT code searched for a lower electronic state, with the net spin free. The atoms were held in that search, so it can miss a state that is lower only once they have moved. For the states that count it found none more than 0.03 eV lower.", "With r²SCAN, VASP also relaxed the states that are stable or nearly so in a larger supercell, of 140 atoms whose images lie 13.6 Å apart, and corrected them likewise. That changed their energies by +0.02 eV at +1. In that cell they and the perfect crystal were last relaxed with four k-points in place of one, which by itself changed their energies by up to 0.01 eV. DD-RSH-CAM wasn't run in that cell, and its energies at those charges are given the same changes. Any other charge takes the change of the nearest one that was repeated.", "As the Fermi level rises through the gap, the defect's charge goes from +1 to 0. (+1/0) is shallow: no deeper state of its electron was found, and a hydrogen-like model with a calculated band mass of 0.062 free-electron masses binds it by under 0.01 eV. No negative state was found to be stable in the gap.", "Counting from the valence-band top, the study from r²SCAN's energies, in HSE06's gap of 0.7 eV, has (+1/0) shallow, under 0.01 eV from the conduction-band bottom by a hydrogen-like model.", "In DD-RSH-CAM some of the charge is in a band at a charge of 0, so that state is left out.", "The defect's own relaxation in DD-RSH-CAM gained 0.00 eV at +1.", "Where Hf has a partly filled d or f shell, its levels are less sure, since its starting structures and spins come from semilocal functionals, and a hybrid too can misplace such a shell. At a charge of −1 the extra electrons spread widely from each of the search's usual starting structures that settled in PBEsol, whose conduction band lies too low. So four distorted starting structures were relaxed again at a k-point where that band lies 1.12 eV higher. None gave a settled structure with those electrons localised in the gap. A DX centre isn't ruled out.", "These further numbers aren't settled. A state at a charge of 0 isn't counted, since some of the charge is in a band. If it is counted, then by DD-RSH-CAM's own states, at +1 and 0, (+1/0) lies 1.06 eV inside the conduction band. The energy of so spread an electron depends on the cell. At its one k-point, the perfect crystal's lowest empty level lies 1.47 eV above the conduction-band bottom, and the electron gains up to 0.24 eV by exchange with itself.", "A shallow level's depth isn't the hybrid's own, since the model takes the mass and permittivity that the study in r²SCAN used."]}, "run_times": ["HSE06 single point, with a search for lower states, in our DFT code (72 atoms): 283 s on 8 vCPUs (AMD EPYC).", "HSE06 relaxation, with a search for lower states, in our DFT code, 3 runs (72 atoms): 118 to 531 s each on 8 vCPUs (AMD EPYC, Intel Xeon).", "HSE06 band edges of the host in our DFT code (4 atoms): 7 s on 16 vCPUs (AMD EPYC).", "HSE06 relaxation of the host's own cell in our DFT code (4 atoms): 11 s on 8 vCPUs (AMD EPYC).", "DD-RSH-CAM single point, with a search for lower states, in our DFT code (72 atoms): 389 s on 8 vCPUs (AMD EPYC).", "DD-RSH-CAM relaxation, with a search for lower states, in our DFT code, 3 runs (72 atoms): 257 to 791 s each on 8 vCPUs (AMD EPYC).", "DD-RSH-CAM band edges of the host in our DFT code, 2 runs (4 atoms): 10 to 19 s each on 16 vCPUs (AMD EPYC, Intel Xeon).", "DD-RSH-CAM relaxation of the host's own cell in our DFT code (4 atoms): 12 s on 8 vCPUs (AMD EPYC).", "HSE06 single point of a reference in our DFT code, 2 runs (1 to 2 atoms): 24 to 78 s each on 8 vCPUs (AMD EPYC).", "r²SCAN single point, with a search for lower states, in our DFT code, 2 runs (72 atoms): 39 to 169 s each on 8 vCPUs (AMD EPYC, Intel Xeon).", "r²SCAN single point of a reference in our DFT code, 2 runs (1 to 2 atoms): 5 to 11 s each on 8 vCPUs (AMD EPYC)."]}